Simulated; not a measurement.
{"formula": "Cu2AuIn", "space_group": "Pmmn", "property": "Mössbauer parameters", "of": {"nucleus": "197Au"}, "method": {"name": "r²SCAN", "program": "dft", "known_error": "Those of linear gold(I) were 11 to 38% too small, and those of square-planar gold(III) up to 1.9 mm/s off, most of all where the measured one is near zero."}, "notes": ["Spin–orbit coupling is left out, which can move the gradients at and beside Au and In. In our tests it moved some heavy elements' by next to nothing, and Bi's in Bi₂Se₃ by over half."], "structure": {"origin_choice": 2, "cell": {"a": 4.478, "b": 5.8, "c": 4.723}, "sites": [["Cu", "4e", 0.25, 0.4996, 0.1694], ["Au", "2a", 0.25, 0.25, 0.691], ["In", "2b", 0.25, 0.75, 0.6835]], "relaxed_in": "r²SCAN", "starting_structure": "a calculated one from the Open Quantum Materials Database"}, "values": {"sites": {"Au": {"isomer_shift_mm_per_s": null, "quadrupole_splitting_mm_per_s": 0.21, "Vzz_1e21_V_per_m2": 1.88, "asymmetry": 0.54, "Vzz_axis": "along b (towards a neighbouring In)"}}}, "ground_state": {"method": "r²SCAN", "program": "dft", "energy_above_hull_meV_per_atom": 60, "magnetic_order": "none"}, "notes_on_the_results": {"notes": ["The parameters are for atoms at rest. Velocities are for the γ ray of 77.3 keV. The splitting has the sign of eQVzz, for the ground level's tabulated quadrupole moment Q of +547 mb (Stone, IAEA, INDC(NDS)-0833, 2021).", "At Au the isomer shift comes out as +2.23 mm/s.", "At Au, a coarser mesh of k-points changes the quadrupole splitting by 0.05 mm/s.", "By Löwdin's projections in the DFT code, Au's d orbitals hold 9.69 electrons, and dxy + dx²−y² − (dxz + dyz)/2 − dz² is +0.01, with z along the axis of Vzz. These counts move charge from anions to cations, so they compare only between sites with like neighbours, and to about 0.03 electron. A positive imbalance makes Vzz more positive, but uneven p orbitals, which aren't counted, often outweigh it.", "The isomer shift is against a source in Pt, from the density at the nucleus by a straight line that is fitted to the measured shifts of 12 sites. It misses those by nearly a fifth of their range, so the shift isn't given as a value."]}, "run_times": {"this_property": ["r²SCAN single point with electric field gradients (8 atoms, 3,120 k-points): 76 s on 4 vCPUs (Intel Xeon).", "r²SCAN single point with electric field gradients on a coarser k-mesh as a check (8 atoms, 1,540 k-points): 48 s on 4 vCPUs (Intel Xeon).", "r²SCAN single point (8 atoms, 672 k-points): 36 s on 4 vCPUs (AMD EPYC).", "Together these used 11 vCPU-minutes."]}}